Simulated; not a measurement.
{"formula": "SrWO4", "space_group": "I4_1/a", "property": "the band gap in LAK, TASK, mTASK or HLE17, semilocal stand-ins for a hybrid", "method": {"name": "a meta-GGA made for gaps, starting from the crystal as relaxed in r²SCAN", "program": "VASP 6.6.1", "settings": {"functional": "HLE17"}, "run_in": "HLE17", "in_general": "Each meta-GGA is self-consistent on the ground state's structure and magnetic order, without spin–orbit coupling. In our tests against measured gaps, mean errors for s–p semiconductors and wide-gap insulators were: TASK +0.1 and −0.5 eV, mTASK +0.4 and +0.5, LAK −0.2 and −2.4, HLE17 −0.3 and −1.7, and r²SCAN −0.6 and −2.5. All were low for oxides with empty d shells, and TASK averaged −0.7 in oxides and fluorides. VASP gives the levels, and our own scripts find the band edges. Any check in GPAW calls Libxc through a wrapper of our own for LAK and HLE17, and makes some of its PAW files afresh.", "caveats": ["HLE17's authors scaled its exchange and correlation empirically, partly to match semiconductors' measured band gaps, and this crystal may have been among those used."]}, "structure": {"origin_choice": 2, "cell": {"a": 5.431, "c": 11.93}, "sites": [["Sr", "4a", 0, 0.25, 0.125], ["W", "4b", 0, 0.25, 0.625], ["O", "16f", 0.1411, 0.015, 0.7076]], "relaxed_in": "r²SCAN", "starting_structure": "a calculated one from the Materials Project"}, "values": {"band_gap_in_HLE17_in_eV": 4.57, "excess_of_the_least_direct_gap_over_the_band_gap_in_HLE17_in_eV": 0}, "notes_on_the_results": {"notes": ["Band gap in HLE17, by VASP, on the structure that r²SCAN gave: 4.57 eV, direct, at Γ.", "Band gap in r²SCAN itself, by our DFT code in the ground state: 4.97 eV, direct, at Γ."]}, "run_times": {"this_calculation": ["VASP, HLE17 ground state and band-edge search (12 atoms, 75 k-points): 3.7 min on 16 vCPUs (AMD EPYC)."]}}